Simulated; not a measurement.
{"formula": "NiPd3Zn2", "space_group": "Cmmm", "property": "altermagnetism and spin splitting", "method": {"name": "r²SCAN", "program": "dft", "known_error": "Its classing of a given order agreed with a second analysis for all 137 antiferromagnets in our tests, so it is as sure as the calculated order and structure."}, "notes": ["The remaining notes are on the crystal's structure and ground state.", "r²SCAN can give a metal moments that are too large, or that the real one lacks, and can choose the wrong order."], "caution": "The crystal's structure or ground state is in some doubt; see the notes after the results.", "values": {"is_altermagnet": false, "largest_spin_moment_within_a_sphere_μB": 0.76}, "structure": {"cell": {"a": 4.276, "b": 12.834, "c": 5.925}, "sites": [["Ni", "4i", 0, 0.1694, 0], ["Pd", "4k", 0, 0, 0.2486], ["Pd", "8n", 0, 0.3337, 0.248], ["Zn", "2b", 0.5, 0, 0], ["Zn", "2c", 0.5, 0, 0.5], ["Zn", "4j", 0, 0.1672, 0.5]], "relaxed_in": "r²SCAN", "starting_structure": "a calculated one from the Alexandria database"}, "ground_state": {"method": "r²SCAN", "program": "dft", "energy_above_hull_meV_per_atom": 52, "magnetic_order": "antiferromagnetic", "kind_of_order_is_decided_in_this_method": false}, "notes_on_the_results": {"notes": ["In the calculated order, spins are parallel out to 4.28 Å, and opposed in all of the Ni–Ni pairs at 4.35 Å and in none at 5.92 Å. The real crystal's pattern can be another.", "It isn't an altermagnet, since a translation takes one spin's atoms to the other's, which makes the two spins' bands the same at every k-point. None of the orders that were searched is one.", "The remaining notes are on the crystal's structure and ground state.", "The magnetic order is undecided, since the lowest states are too close to rank with confidence."]}}